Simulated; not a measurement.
{"formula": "La2Fe2Sn2C", "space_group": "C2/m", "property": "magnetic ordering temperature, exchange couplings and magnons", "method": {"name": "r²SCAN linear response, with a classical Monte Carlo", "program": "The DFT code and UppASD 6.0.2"}, "notes": ["The spins are turned slightly, with all the electrons free to relax, and the energy is mapped on E = −Σ J e·e over pairs of unit vectors, so a positive J favours parallel spins.", "The Curie–Weiss temperature is much rougher than an ordering temperature, and can have the wrong sign where couplings compete.", "A coupling's neighbours are the number of such pairs that an atom of its first site has, on average.", "The values leave out spin–orbit coupling.", "The remaining notes are on the crystal's structure and ground state.", "r²SCAN puts the magnetic metals Cr, Fe and Co too low in energy beside many of their compounds, so one that has been made can seem unstable, most of all where that element is among its competing phases.", "r²SCAN can give a metal moments that are too large, or that the real one lacks, and can choose the wrong order."], "caution": "Some of these results are doubtful; see the notes after them.", "values": {"neel_temperature_K": 292, "mean_field_temperature_K": 1010, "curie_weiss_temperature_K": -1150, "model_keeps_the_order": true, "magnon_bandwidth_meV": 275, "fastest_magnon_speed_km_per_s": 110, "slowest_magnon_speed_km_per_s": 50, "mean_spins_with_what_they_induce_μB": {"Fe": 2.29}, "chief_couplings": [{"pair": "Fe–Fe", "distance_Å": 3.51, "neighbours": 1, "spins": "opposed", "J_meV": -49.2}, {"pair": "Fe–Fe", "distance_Å": 3.51, "neighbours": 1, "spins": "parallel", "J_meV": 8.3}, {"pair": "Fe–Fe", "distance_Å": 3.62, "neighbours": 1, "spins": "opposed", "J_meV": -185.1}, {"pair": "Fe–Fe", "distance_Å": 4.38, "neighbours": 2, "spins": "opposed", "J_meV": -27.0}, {"pair": "Fe–Fe", "distance_Å": 5.94, "neighbours": 1, "spins": "parallel", "J_meV": 15.1}, {"pair": "Fe–Fe", "distance_Å": 6.39, "neighbours": 2, "spins": "parallel", "J_meV": -8.2}, {"pair": "Fe–Fe", "distance_Å": 6.39, "neighbours": 2, "spins": "opposed", "J_meV": -0.2}, {"pair": "Fe–Fe", "distance_Å": 7.12, "neighbours": 1, "spins": "opposed", "J_meV": -10.6}, {"pair": "Fe–Fe", "distance_Å": 7.12, "neighbours": 1, "spins": "parallel", "J_meV": -1.2}]}, "structure": {"cell": {"a": 11.735, "b": 4.377, "c": 7.588, "beta": 128.97}, "sites": [["La", "4i", 0.4474, 0, 0.1744], ["Fe", "4i", 0.1816, 0, 0.2726], ["Sn", "4i", 0.1681, 0, 0.6138], ["C", "2a", 0, 0, 0]], "relaxed_in": "r²SCAN", "starting_structure": "a calculated one from the Alexandria database"}, "ground_state": {"method": "r²SCAN", "program": "dft", "energy_above_hull_meV_per_atom": 102, "magnetic_order": "antiferromagnetic"}, "notes_on_the_results": {"notes": ["In this calculation it is a metal.", "All of one atom's couplings add up to: Fe +316 meV. In such a sum each counts as positive where it favours this order. The model fades them out between 12 and 24 Å, and each sum is of the faded ones, though the chief couplings are given whole. Pairs that the crystal's symmetry relates have different couplings in this order, which no Heisenberg model on a rigid lattice would give. One cause may be that the order strains the cell, so that the pairs' lengths differ from those listed by up to 0.06 Å. The couplings are therefore averaged for all but the magnons, and then add up to: Fe +262 meV. In the model, parallel spins lie 280 meV per spin above this order, with the structure held.", "In the model this order is stable against every small turn, so no spiral, canting or other order lies lower.", "The magnons are from linear spin-wave theory without anisotropy. The higher magnons would be broadened by the electrons' spin flips.", "The response is on a k-mesh of 320 points, with a smearing of 0.1 eV.", "A metal's distant couplings converge slowly. In our test on 142 metals of up to 16 atoms, by the force theorem, a k-mesh 1.5 times as fine, with the couplings faded out by 36 Å, changed the mean-field temperature by a median 1%. It changed those stiffnesses and magnon speeds that we would give as values by a median 3%, and one in ten by over 14%, and it reversed the order's stability against small turns in 9 of the metals.", "The remaining notes are on the crystal's structure and ground state.", "In its magnetic order, a distortion strains the crystal by up to 0.5% and shifts atoms by up to 0.02 Å, which is averaged out in the structure that is given."]}, "run_times": {"this_property": ["r²SCAN single point (14 atoms, 60 k-points, spin-polarised, light settings): 11 s on 16 vCPUs (AMD EPYC).", "r²SCAN single point with exchange couplings (14 atoms, 320 k-points, spin-polarised): 12 min on 16 vCPUs (Intel Xeon).", "UppASD, classical Heisenberg Monte Carlo temperature scan with the model's ground state and spin waves (4 spins and 1,530 couplings per cell, supercells of some thousands of spins): 10 min on 2 vCPUs (AMD EPYC).", "Together these used 3.5 vCPU-hours."]}}